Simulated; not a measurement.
{"property": "core-level binding energies and their shifts (XPS)", "surface": "amorphous Al₂O₃ with 7.2 OH per nm²", "species": "ZnEt2 (diethylzinc), after a reaction on the surface. It is split into C2H5Zn (bonded to the surface's O) and C2H5 (bonded to the surface's Al). Within the adsorbate 1 Zn–C bond opened. Within the slab 1 Al–O bond opened.", "structure_from": "r²SCAN+rVV10 in our DFT code relaxed it, after a search with a learned potential. That search was for the whole adsorbate and met this product on the way, so other products may lie lower, and the barrier to it wasn't calculated. In that functional it lies at -1.45 eV from the clean slab and the free adsorbate.", "series": ["Core levels of the products of the adsorption of ZnEt2 on hydroxylated amorphous oxides, changing the oxide", "Core levels of the products of the adsorption of ZnEt2 on hydroxylated Al₂O₃, changing its form and face", "Core levels of the products of the adsorption of ZnEt2 on amorphous Al₂O₃, changing how the surface is ended"], "slab": "The slab was cut from a glass that the learned potential PET-MAD-S 1.6 quenched from the melt, and that r²SCAN+rVV10 relaxed to zero stress. Its lower part is held, and carries three split water molecules. That potential placed the water, and annealed the slab, and r²SCAN+rVV10 then chose among several forms. The cell holds 2 copies of that patch, and the counts and areas in its description are for one. Here its cell has 72 Al, 122 O, 38 H, Zn and 4 C in all, on 2.22 nm², which makes 0.45 of the added species per nm². This is one patch of 1.1 nm² of one glass, whose sites differ from each other and from other patches'. The clean face is metastable, as a rearranged form of a slab of 111 atoms lies about 1.0 eV lower in r²SCAN+rVV10.", "definition": "A binding energy is the energy that takes one electron out of that atom's core shell, with the other electrons relaxed and the nuclei held, as in the main line of an X-ray photoelectron spectrum (XPS). It counts from the clean face's vacuum level, with the substrate's own lines held where they are on the clean face, as spectra are aligned in practice. A measured spectrum counts from the sample's Fermi level, and so lies several eV lower, so it's the distances between the lines here, the substrate's included, that compare with one. A shift is this line less the other, so that a positive one is a higher binding energy. Its initial-state part is the change in the depth of the shell's Kohn–Sham level without a hole, and its final-state part is the rest, which is negative where the hole is better screened. Satellites, multiplets and vibrations are left out.", "method": "Plane-wave PAW DFT in VASP 6.6.1, in r²SCAN, HSE06 and PBEsol, all on that one structure, with a cutoff of 450 eV, real-space projectors, Gaussian smearing of 0.05 eV, the Γ point, and the Coulomb kernel cut off across the vacuum. The PAW files are Al_GW, O, H, Zn and C. Each energy is the difference of two self-consistent total energies, with and without the hole (ΔSCF). The hole is spherical and has no spin, and the rest of the core is frozen. The runs have no spin. The electron leaves the slab. Our own classical correction turns the thin slab, with a hole in every cell, into a thick solid with one hole. It treats the hole as a charge in a layered dielectric (after Komsa and Pasquarello, Phys. Rev. Lett. 110, 095505, 2013), whose permittivity is the slab's own answer to a field in r²SCAN. With a hole the bands' fillings are held, with few or no empty bands, so VASP's warnings of too few bands and of their order are expected. The energy is minimised until a step gains under 3 meV, or for at most 16 steps (twice, if those still gain over 30), in PBEsol from the ground state's orbitals, and then in each other functional from the last one's. That aims at the state which grows out of the ground state, though where the hole pulls an empty level down, electrons can drift into it. Charges are Bader's, from critic2, and count the hole's own. They're only a rough guide to a shift, since a hole makes its atom's basin swell, and the border between two atoms of one element moves easily. So a species' gain of Bader electrons overstates what the hole draws from the slab, most of all where its atom is bonded to the surface. A bond here is a distance within about 0.4 Å of the sum of two covalent radii.", "scale": "The calculation gives only differences, so each functional is made to match one measured line of each element, which no shift depends on: Zn 2p3/2 at 1021.8 eV from the Fermi level in zinc (as given by the X-Ray Data Booklet), with HSE06 made to match r²SCAN on ZnMe2 gas instead; C 1s at 290.84 eV in CH4 gas (as given by Wang and Chong, 2025); O 1s at 539.9 eV in H2O gas (as given by Ozaki et al., 2016); Al 2p3/2 at 72.7 eV from the Fermi level in aluminium (as given by Preobrajenski et al., 2021), with HSE06 made to match r²SCAN on AlCl3 gas instead. ", "known_errors": "Our lab check was on OH, water and small molecules on oxides, half of them on TiO₂. r²SCAN missed 14 measured shifts between two lines of one element in one sample by 0.30 eV on average, or 11% of their mean size (HSE06 by 0.31 eV and PBEsol by 0.29 eV), and by 1.1 at most, and had the right sign in 14 of the 14 of 0.2 eV or more. It missed 4 distances between lines of unlike elements by 0.34 eV on average, or 0.16% (HSE06 by 0.26 eV and PBEsol by 0.53 eV), and by 0.5 at most. That met our own marks. It had no case like this one, with such a species on this sort of substrate, so these values' errors may be larger. The scale of Zn and Al is set in a metallic crystal, and carries over to other materials less well. On such scales r²SCAN's binding energies of gases were off from measurements by -0.1 to +0.1 eV for Sn, -1.2 to -0.3 eV for Ti, -1.1 to -0.3 eV for Cr, +0.3 to +0.4 eV for Fe and +0.2 to +0.9 eV for Co (at most 0.3%), and no other element was tested. A distance between such a line and another element's has that error too, and shifts between like compounds should be surer. On the molecules by which we chose the PAW files, r²SCAN's shifts differed on average from those of all-electron PySCF, whose whole core relaxes, by 0.14 eV for Zn (6%; 3 molecules; 0.29 eV in the final-state part alone), 0.05 eV for C (1%; 10 molecules; 0.03 eV in the final-state part alone), 0.03 eV for O (2%; 8 molecules; 0.05 eV in the final-state part alone) and 0.15 eV for Al (6%; 6 molecules; 0.09 eV in the final-state part alone). In tests on a few insulators and semiconductors, a line moved by 0.03 eV on average and 0.16 at most with the holes twice as far apart, at the same coverage (21 holes, in PBEsol); by 0.03 eV on average and 0.10 at most with a thicker slab (9 holes, in PBEsol); by 0.01 eV on average and 0.08 at most with a finer k-mesh (15 holes, in PBEsol); by 0.03 eV on average and 0.13 at most with a cutoff of 600 eV and exact projectors (9 holes, in r²SCAN). Between our thin slabs of one compound, the distance of the substrate's own lines from each other varies by up to about 0.4 eV (0.7 in SrTiO₃). No shift of a surface species from a free molecule was checked against measurements, and such a one also has the error of the face's vacuum level. The lines are for this coverage, and include the field of the species in the other cells. In three PBEsol tests outside metals, a quarter of the coverage moved a line by 0.14 to 0.37 eV, or 14 to 27% of the species' change to the vacuum level. A line also depends on its structure: bonds 0.02 Å shorter moved one molecule's Hf 4f by 0.22 eV.", "substrate": {"about": "Its own lines are of a hole on one atom near the clean slab's middle, which is only 5 Å under its outermost atoms, moved by their initial-state shifts to the mean of that element's atoms there.", "binding_energy_eV": {"Al 2p3/2": {"r²SCAN": 79.2, "HSE06": 79.16, "PBEsol": 78.93}, "O 1s": {"r²SCAN": 536.03, "HSE06": 535.99, "PBEsol": 536.04}}, "standard_deviation_of_those_atoms'_levels_in_r²SCAN_eV": {"Al": 0.38, "O": 0.44}, "electronic_permittivity_in_the_slab's_middle_in_r²SCAN": 2.8, "change_of_the_vacuum_level_from_the_clean_face's_in_r²SCAN_eV": 0.05}, "lines": [{"line": "Zn 2p3/2", "atom": "Zn1", "which_is": "Zn in C2H5Zn, bonded to C, and to 3 O of the surface", "atoms_like_it_with_itself": 1, "bond_lengths_ang": {"C": [1.96], "surface O": [2.17, 2.2, 2.21]}, "height_over_the_clean_face's_outermost_heavy_atom_ang": -0.6, "binding_energy_eV": {"r²SCAN": 1026.8, "HSE06": 1026.86, "PBEsol": 1026.64}, "shifts": [{"from": "free ZnEt2's Zn bonded to 2 C", "eV": {"r²SCAN": -1.62, "HSE06": -1.55, "PBEsol": -1.72}, "initial-state_part_in_r²SCAN_eV": -1.11, "final-state_part_in_r²SCAN_eV": -0.51}], "in_r²SCAN": {"bader_charge_without_and_with_the_hole_e": [1.08, 1.66], "species'_gain_of_bader_electrons_with_the_hole": 0.22, "correction_for_the_hole's_images_already_included_eV": 1.75}}, {"line": "C 1s", "atom": "C2", "which_is": "C in C2H5, bonded to 2 H and C, and to Al of the surface", "atoms_like_it_with_itself": 1, "bond_lengths_ang": {"H": [1.1, 1.1], "C": [1.53], "surface Al": [1.98]}, "height_over_the_clean_face's_outermost_heavy_atom_ang": 0.4, "binding_energy_eV": {"r²SCAN": 288.04, "HSE06": 288.1, "PBEsol": 288.17}, "shifts": [{"from": "free ZnEt2's C bonded to 2 H, C and Zn", "eV": {"r²SCAN": -1.42, "HSE06": -1.36, "PBEsol": -1.45}, "initial-state_part_in_r²SCAN_eV": -0.84, "final-state_part_in_r²SCAN_eV": -0.58}], "in_r²SCAN": {"bader_charge_without_and_with_the_hole_e": [-0.59, -1.28], "species'_gain_of_bader_electrons_with_the_hole": 0.17, "correction_for_the_hole's_images_already_included_eV": 1.82}}, {"line": "C 1s", "atom": "C3", "which_is": "C in C2H5Zn, bonded to 2 H, C and Zn", "atoms_like_it_with_itself": 1, "bond_lengths_ang": {"H": [1.09, 1.1], "C": [1.53], "Zn": [1.96]}, "height_over_the_clean_face's_outermost_heavy_atom_ang": 0.8, "binding_energy_eV": {"r²SCAN": 288.49, "HSE06": 288.49, "PBEsol": 288.65}, "shifts": [{"from": "free ZnEt2's C bonded to 2 H, C and Zn", "eV": {"r²SCAN": -0.96, "HSE06": -0.97, "PBEsol": -0.97}, "initial-state_part_in_r²SCAN_eV": -0.08, "final-state_part_in_r²SCAN_eV": -0.88}], "in_r²SCAN": {"bader_charge_without_and_with_the_hole_e": [-0.27, -1.13], "species'_gain_of_bader_electrons_with_the_hole": 0.17, "correction_for_the_hole's_images_already_included_eV": 1.85}}, {"line": "C 1s", "atom": "C4", "which_is": "C in C2H5, bonded to 3 H and C", "atoms_like_it_with_itself": 1, "bond_lengths_ang": {"H": [1.09, 1.1, 1.1], "C": [1.53]}, "height_over_the_clean_face's_outermost_heavy_atom_ang": 0.9, "binding_energy_eV": {"r²SCAN": 289.45, "HSE06": 289.49, "PBEsol": 289.47}, "shifts": [{"from": "free ZnEt2's C bonded to 3 H and C", "eV": {"r²SCAN": -0.91, "HSE06": -0.89, "PBEsol": -0.94}, "initial-state_part_in_r²SCAN_eV": -0.08, "final-state_part_in_r²SCAN_eV": -0.83}], "in_r²SCAN": {"bader_charge_without_and_with_the_hole_e": [-0.01, -1.09], "species'_gain_of_bader_electrons_with_the_hole": 0.11, "correction_for_the_hole's_images_already_included_eV": 1.86}}, {"line": "C 1s", "atom": "C5", "which_is": "C in C2H5Zn, bonded to 3 H and C", "atoms_like_it_with_itself": 1, "bond_lengths_ang": {"H": [1.09, 1.09, 1.1], "C": [1.53]}, "height_over_the_clean_face's_outermost_heavy_atom_ang": 1.4, "binding_energy_eV": {"r²SCAN": 289.51, "HSE06": 289.51, "PBEsol": 289.53}, "shifts": [{"from": "free ZnEt2's C bonded to 3 H and C", "eV": {"r²SCAN": -0.86, "HSE06": -0.86, "PBEsol": -0.87}, "initial-state_part_in_r²SCAN_eV": 0.0, "final-state_part_in_r²SCAN_eV": -0.86}], "in_r²SCAN": {"bader_charge_without_and_with_the_hole_e": [0.02, -1.08], "species'_gain_of_bader_electrons_with_the_hole": 0.12, "correction_for_the_hole's_images_already_included_eV": 1.9}}, {"line": "O 1s", "atom": "O6", "which_is": "surface O bonded to 3 Al, and to Zn of the species", "atoms_like_it_with_itself": 2, "bond_lengths_ang": {"Al": [1.77, 1.84, 2.0], "species Zn": [2.2]}, "height_over_the_clean_face's_outermost_heavy_atom_ang": -2.7, "binding_energy_eV": {"r²SCAN": 535.94, "HSE06": 535.92, "PBEsol": 536.0}, "shifts": [{"from": "the substrate's own line", "eV": {"r²SCAN": -0.09, "HSE06": -0.08, "PBEsol": -0.05}, "initial-state_part_in_r²SCAN_eV": 0.02, "final-state_part_in_r²SCAN_eV": -0.11}], "in_r²SCAN": {"bader_charge_without_and_with_the_hole_e": [-1.62, -0.94], "range_of_the_like_atoms'_initial-state_shifts_from_this_one_eV": [0.0, 0.18], "correction_for_the_hole's_images_already_included_eV": 1.62}}, {"line": "Al 2p3/2", "atom": "Al7", "which_is": "surface Al bonded to 4 O, and to C of the species", "atoms_like_it_with_itself": 1, "bond_lengths_ang": {"O": [1.89, 1.91, 1.93, 2.0], "species C": [1.98]}, "height_over_the_clean_face's_outermost_heavy_atom_ang": -1.5, "binding_energy_eV": {"r²SCAN": 78.88, "HSE06": 78.85, "PBEsol": 78.66}, "shifts": [{"from": "the substrate's own line", "eV": {"r²SCAN": -0.31, "HSE06": -0.3, "PBEsol": -0.27}, "initial-state_part_in_r²SCAN_eV": -0.33, "final-state_part_in_r²SCAN_eV": 0.02}], "in_r²SCAN": {"bader_charge_without_and_with_the_hole_e": [2.46, 2.76], "correction_for_the_hole's_images_already_included_eV": 1.7}}, {"line": "O 1s", "atom": "O8", "which_is": "surface O bonded to H and Al, and to Zn of the species", "atoms_like_it_with_itself": 1, "bond_lengths_ang": {"H": [0.96], "Al": [1.74], "species Zn": [2.21]}, "height_over_the_clean_face's_outermost_heavy_atom_ang": -0.2, "binding_energy_eV": {"r²SCAN": 537.2, "HSE06": 537.18, "PBEsol": 537.16}, "shifts": [{"from": "the substrate's own line", "eV": {"r²SCAN": 1.17, "HSE06": 1.19, "PBEsol": 1.12}, "initial-state_part_in_r²SCAN_eV": 0.42, "final-state_part_in_r²SCAN_eV": 0.75}], "in_r²SCAN": {"bader_charge_without_and_with_the_hole_e": [-1.44, null], "correction_for_the_hole's_images_already_included_eV": 1.77}}, {"line": "O 1s", "atom": "O9", "which_is": "surface O bonded to 3 Al", "atoms_like_it_with_itself": 1, "bond_lengths_ang": {"Al": [1.79, 1.84, 1.87]}, "height_over_the_clean_face's_outermost_heavy_atom_ang": -3.8, "binding_energy_eV": {"r²SCAN": 535.76, "HSE06": 535.72, "PBEsol": 535.81}, "shifts": [{"from": "the substrate's own line", "eV": {"r²SCAN": -0.27, "HSE06": -0.27, "PBEsol": -0.23}, "initial-state_part_in_r²SCAN_eV": -0.28, "final-state_part_in_r²SCAN_eV": 0.01}], "in_r²SCAN": {"bader_charge_without_and_with_the_hole_e": [-1.66, -0.94], "correction_for_the_hole's_images_already_included_eV": 1.57}}], "agreement_of_the_functionals": {"shifts_whose_sign_they_agree_on": 8, "shifts_whose_sign_they_disagree_on": 0, "other_shifts_within_0.1_eV_of_zero_in_one_or_more": 1, "their_mean_span": "0.06 eV, or 7% of the shifts' mean size"}, "clean_face's_top_atoms'_binding_energies_in_r²SCAN_eV": ["O bonded to H and 2 Al, 1.3 Å deep: 537.32", "O bonded to H and 2 Al, 2.4 Å deep: 537.54", "Al bonded to 5 O, 1.4 Å deep: 79.40", "Al bonded to 5 O, 3.2 Å deep: 79.84", "O bonded to H and Al, 0.0 Å deep: 536.31", "O bonded to H and Al, 0.5 Å deep: 537.19", "O bonded to H and 3 Al, 2.9 Å deep: 537.35", "Al bonded to 6 O, 2.8 Å deep: 79.67", "O bonded to 3 Al, 2.8 Å deep: 535.97", "O bonded to 3 Al, 2.8 Å deep: 536.76", "Al bonded to 4 O, 3.0 Å deep: 79.31", "O bonded to 2 Al, 2.5 Å deep: 535.84"], "structure": {"about": "In Å, with z along the outward normal. The atoms with lines are numbered, and the rest of the species and the slab's nearest atoms follow.", "cell_ang": [[14.947, 0.0, 0.0], [-0.473, 14.837, 0.0], [0.0, 0.0, 24.0]], "atoms": ["Zn1 0.00 0.00 0.00", "C2 2.81 2.18 0.97", "C3 -0.18 -1.32 1.43", "C4 1.97 3.36 1.47", "C5 1.13 -1.85 2.01", "O6 -0.07 -0.67 -2.09", "Al7 2.44 1.66 -0.91", "O8 -1.49 1.57 0.44", "O9 1.84 0.56 -3.24", "H 2.27 3.71 2.47", "H 2.06 4.22 0.80", "H 0.91 3.09 1.55", "H 2.69 1.33 1.66", "H 3.87 2.45 1.04", "H 1.74 -1.04 2.42", "H 0.98 -2.58 2.81", "H 1.75 -2.35 1.26", "H -0.79 -2.15 1.05", "H -0.77 -0.86 2.23", "H -2.36 1.37 0.79", "Al -1.06 2.59 -0.90", "Al -1.37 -1.84 -2.39", "Al 1.63 0.37 -5.01", "Al 0.13 1.13 -2.94", "Al 1.71 -1.07 -2.32", "O 2.73 3.32 -1.77", "O 2.20 -0.22 -0.74", "O 0.54 1.74 -1.17", "O 4.20 1.27 -1.78", "H 1.83 -2.91 -0.72", "H 0.07 4.61 0.20", "H 0.13 -4.05 0.62", "H -2.07 0.40 -2.09", "H 2.94 -0.68 -0.27", "H 4.24 -2.31 0.89", "O -0.18 0.56 -4.77", "O -1.68 1.32 -2.39", "O 1.47 -1.91 -4.05", "O 1.42 -2.79 -1.58", "O -2.75 -0.93 -1.90", "Al 4.36 2.92 -2.36", "O 2.45 1.84 -5.57", "O 3.61 -1.44 -2.74"]}, "run_times": ["the ground state of a slab in VASP, in PBEsol and then r²SCAN and then HSE06, with its answer to a field (237 atoms): 5,588 s on 16 vCPUs (Intel Xeon).", "a core hole of a slab in VASP, in PBEsol and then r²SCAN and then HSE06, 9 runs (237 atoms): 1,819 to 3,278 s each on 16 vCPUs (AMD EPYC, Intel Xeon)."]}